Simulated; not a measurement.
{"formula": "La6Rh3Te", "space_group": "P2_1/m", "property": "plasma frequency and Fermi velocity", "method": {"name": "r²SCAN", "program": "The DFT code and BoltzTraP2 26.3.1", "known_error": "In our tests on 28 metals, its plasma frequencies missed the measured ones by 13% in the median and were mostly too high, most of all in the magnets Fe and FeSn, at 1.7 and 2.6 times the measured."}, "notes": ["BoltzTraP2 interpolated the bands from 5530 irreducible k-points. The sums over the Fermi surface are at 300 K, without spin–orbit coupling. The plasma frequency is Drude's, unscreened. All electrons are taken to have one mean free path λ, which isn't calculated. Correlations that make electrons heavier are left out."], "structure": {"cell": {"a": 12.274, "b": 4.253, "c": 12.412, "beta": 108.57}, "sites": [["La", "2e", 0.0345, 0.25, 0.4015], ["La", "2e", 0.1106, 0.25, 0.9563], ["La", "2e", 0.3519, 0.25, 0.5509], ["La", "2e", 0.5751, 0.25, 0.9077], ["La", "2e", 0.7391, 0.25, 0.2214], ["La", "2e", 0.8024, 0.25, 0.741], ["Rh", "2e", 0.0284, 0.25, 0.1667], ["Rh", "2e", 0.3439, 0.25, 0.9224], ["Rh", "2e", 0.8147, 0.25, 0.5017], ["Te", "2e", 0.4338, 0.25, 0.3167]], "relaxed_in": "r²SCAN", "starting_structure": "a calculated one from the Alexandria database"}, "values": {"plasma_frequency_eV": 1.66, "rms_fermi_velocity_1e5_m_per_s": 2.16, "resistivity_times_mean_free_path_1e-16_ohm_m2": 42.0, "lowest_plasma_frequency_eV": 1.23, "highest_plasma_frequency_eV": 2.04, "resistivity_times_mean_free_path_along_best_axis_1e-16_ohm_m2": 29.7, "resistivity_times_mean_free_path_along_worst_axis_1e-16_ohm_m2": 67.8}, "ground_state": {"method": "r²SCAN", "program": "dft", "energy_above_hull_meV_per_atom": 18, "magnetic_order": "none"}, "notes_on_the_results": {"notes": ["The plasma frequency is 2.04 eV along b, 1.60 at 10° from c and 1.23 at 10° from the normal to the bc plane, with a root mean square of 1.66. On their own k-mesh, these sums have 0.69 states per eV and atom at the Fermi level.", "The resistivity times λ is 29.7 × 10⁻¹⁶ Ω m² along b, 43.6 at 5° from c and 67.8 at 5° from the normal to the bc plane, with a harmonic mean of 42.0."]}, "run_times": {"this_property": ["r²SCAN single point with band energies, 20 runs (20 atoms, 84 k-points): from 35 s (bands at 39 k-points) to 4.9 min (bands at 697 k-points) on 16 vCPUs, summing to 56 min.", "BoltzTraP2, band interpolation and Boltzmann transport, 5 runs (20 atoms, 11 bands): from 3 s (39 irreducible k-points) to 17 s (1,909 irreducible k-points) on 4 vCPUs (Intel Xeon), summing to 32 s.", "BoltzTraP2, band interpolation and Boltzmann transport (20 atoms, 11 bands, 5,530 irreducible k-points): 2.0 min on 32 vCPUs (AMD EPYC).", "Together these used 16 vCPU-hours."]}}